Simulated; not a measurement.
{"formula": "Cs2RhBr6", "space_group": "Fm-3m", "property": "band gap", "method": {"name": "HSE06, without phonons or spin–orbit coupling", "program": "dft", "known_error": "In our one test on a magnet of a 4d or 5d metal HSE06's gap was about 2 eV wider than the measured one, and in 44 magnetic insulators of 3d metals it missed by 0.7 eV on average."}, "notes": ["An atomic sphere holds only a third to three quarters of a 4d or 5d ion's spin.", "The remaining notes are on the crystal's structure and ground state.", "Without a U, r²SCAN+rVV10 can turn an insulating oxide or halide with moments into a metal.", "r²SCAN+rVV10 can give a metal moments that are too large, or that the real one lacks, and can choose the wrong order."], "caution": "The crystal's structure or ground state is in some doubt; see the notes after the results.", "values": {"band_gap_eV": 0.88, "gap_type": "direct", "valence_top_at": "Γ", "conduction_bottom_at": "Γ", "least_direct_gap_eV": 0.88, "sizes_of_the_largest_moments_within_atomic_spheres_μB": {"Rh": 0.72}}, "structure": {"cell": {"a": 10.533}, "sites": [["Cs", "8c", 0.25, 0.25, 0.25], ["Rh", "4a", 0, 0, 0], ["Br", "24e", 0.2361, 0, 0]], "relaxed_in": "r²SCAN+rVV10", "starting_structure": "a calculated one, made by putting other elements into a structure from the Materials Project or the Crystallography Open Database and relaxing it with the learned potential PET-OMat"}, "ground_state": {"method": "r²SCAN+rVV10", "program": "dft", "energy_above_hull_meV_per_atom": 20, "band_gap_eV": 0.0, "magnetic_order": "ferromagnetic", "kind_of_order_is_decided_in_this_method": false}, "notes_on_the_results": {"notes": ["Both edges belong to the minority spin.", "The structure was relaxed as a metal's, since r²SCAN+rVV10 leaves it no gap.", "The remaining notes are on the crystal's structure and ground state.", "A distortion to a lower symmetry strains the crystal by up to 0.3% and shifts atoms by up to 0.02 Å, which is averaged out in the structure that is given.", "The ground state leaves out spin–orbit coupling, which is strong on Rh, and can change or remove the moments, and with them the order and any gap."]}, "run_times": {"this_property": ["HSE06 single point, 2 runs (9 atoms, 4×4×4 k-mesh, spin-polarised): 34 to 58 s each on 16 vCPUs (Intel Xeon).", "PBEsol+U single point (9 atoms, 2×2×2 k-mesh, spin-polarised): 4 s on 4 vCPUs (Intel Xeon).", "HSE06 single point with band energies (9 atoms, 4×4×4 k-mesh, bands at 3 k-points, spin-polarised): 54 s on 16 vCPUs (Intel Xeon).", "Together these used 39 vCPU-minutes."]}}